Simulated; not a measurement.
{"series": "Ions by the loss of X from WCl5X, in the gas", "what_changes": "the ligand X", "about": "These values are gathered from the members' own records, and the series may have further members that aren't given here. A pair of members is compared in the methods that have both. The methods disagree on it if two put it in opposite orders, each by more than any stated margin, and it's otherwise too close to tell if one is within that margin. Signs are counted likewise. A percentage is null where the mean size is within the margin. Agreement between methods doesn't show that they're right.", "quantities": [{"quantity": "the threshold at 0 K of dissociative attachment, with the electron on what is lost, in eV", "methods_and_checks": ["A threshold is the least energy that an electron has to bring for the parts at rest, with no barrier or resonance calculated, and a negative one means that the step gives out energy. Single points in PySCF, in a triple-zeta basis with diffuse functions (quadruple zeta for CCSD(T)), on ωB97X-D3(BJ) structures, with a shared spin–orbit shift and, unless the value is vertical, zero-point energy. A member may never have been made. Each ion has the lowest form that any start reached. Other isomers weren't searched for, and may lie lower. Thresholds of attachment aren't checked against measurements."], "members": [{"member": "e⁻ + WHCl5 → WCl5 + H⁻ (X = H)", "ωB97M-V": 0.47, "PBE0-D3(BJ)": 0.72, "r²SCAN-D4": 0.76, "B2GP-PLYP-D3(BJ)": 0.82, "CCSD(T)": 0.63}, {"member": "e⁻ + WEtCl5 → WCl5 + C2H5⁻ (X = Et)", "ωB97M-V": 1.03, "PBE0-D3(BJ)": 1.3, "r²SCAN-D4": 1.36, "B2GP-PLYP-D3(BJ)": 1.43}, {"member": "e⁻ + W(iPr)Cl5 → WCl5 + iPr⁻ (X = iPr, isopropyl)", "ωB97M-V": 0.98, "PBE0-D3(BJ)": 1.17, "r²SCAN-D4": 1.19, "B2GP-PLYP-D3(BJ)": 1.38}, {"member": "e⁻ + W(tBu)Cl5 → WCl5 + tBu⁻ (X = tBu, tert-butyl)", "ωB97M-V": 0.6, "PBE0-D3(BJ)": 0.75, "r²SCAN-D4": 0.75, "B2GP-PLYP-D3(BJ)": 1.02}, {"member": "e⁻ + W(CF3)Cl5 → WCl5 + CF3⁻ (X = CF3, trifluoromethyl)", "note": "ωB97M-V lies 0.32 eV outside the other functionals' range for this value, so the main value is unsure. In smaller compounds of transition metals where it did so, CCSD(T) usually lay towards the others.", "ωB97M-V": -1.02, "PBE0-D3(BJ)": -0.71, "r²SCAN-D4": -0.5, "B2GP-PLYP-D3(BJ)": -0.62}, {"member": "e⁻ + W(vinyl)Cl5 → WCl5 + C2H3⁻ (X = vinyl, vinyl)", "note": "ωB97M-V lies 0.36 eV outside the other functionals' range for this value, so the main value is unsure. In smaller compounds of transition metals where it did so, CCSD(T) usually lay towards the others.", "ωB97M-V": 0.53, "PBE0-D3(BJ)": 0.89, "r²SCAN-D4": 1.01, "B2GP-PLYP-D3(BJ)": 1.02}, {"member": "e⁻ + WPhCl5 → WCl5 + Ph⁻ (X = Ph)", "note": "ωB97M-V lies 0.40 eV outside the other functionals' range for this value, so the main value is unsure. In smaller compounds of transition metals where it did so, CCSD(T) usually lay towards the others.", "ωB97M-V": 0.14, "PBE0-D3(BJ)": 0.54, "r²SCAN-D4": 0.67, "B2GP-PLYP-D3(BJ)": 0.76}, {"member": "e⁻ + WFCl5 → WCl5 + F⁻ (X = F)", "ωB97M-V": 0.24, "PBE0-D3(BJ)": 0.5, "r²SCAN-D4": 0.86, "B2GP-PLYP-D3(BJ)": 0.51, "CCSD(T)": 0.39}, {"member": "e⁻ + WCl6 → WCl5 + Cl⁻ (X = Cl)", "ωB97M-V": -1.73, "PBE0-D3(BJ)": -1.34, "r²SCAN-D4": -1.11, "B2GP-PLYP-D3(BJ)": -1.2, "CCSD(T)": -1.46}, {"member": "e⁻ + WCl5(NCO) → WCl5 + NCO⁻ (X = NCO, isocyanato)", "note": "ωB97M-V lies 0.44 eV outside the other functionals' range for this value, so the main value is unsure. In smaller compounds of transition metals where it did so, CCSD(T) usually lay towards the others.", "ωB97M-V": -1.16, "PBE0-D3(BJ)": -0.71, "r²SCAN-D4": -0.45, "B2GP-PLYP-D3(BJ)": -0.62}, {"member": "e⁻ + WCl5(NH2) → WCl5 + NH2⁻ (X = NH2, amido)", "ωB97M-V": 1.42, "PBE0-D3(BJ)": 1.71, "r²SCAN-D4": 1.85, "B2GP-PLYP-D3(BJ)": 1.82, "CCSD(T)": 1.63}, {"member": "e⁻ + WCl5(NHMe) → WCl5 + NHMe⁻ (X = NHMe, methylamido)", "ωB97M-V": 1.65, "PBE0-D3(BJ)": 1.92, "r²SCAN-D4": 2.06, "B2GP-PLYP-D3(BJ)": 2.17}, {"member": "e⁻ + WCl5(NHtBu) → WCl5 + NHtBu⁻ (X = NHtBu, tert-butylamido)", "ωB97M-V": 1.26, "PBE0-D3(BJ)": 1.55, "r²SCAN-D4": 1.61, "B2GP-PLYP-D3(BJ)": 1.82}, {"member": "e⁻ + WCl5(NEtMe) → WCl5 + NEtMe⁻ (X = NEtMe, ethylmethylamido)", "ωB97M-V": 1.36, "PBE0-D3(BJ)": 1.6, "r²SCAN-D4": 1.71, "B2GP-PLYP-D3(BJ)": 1.99}, {"member": "e⁻ + WCl5(NEt2) → WCl5 + NEt2⁻ (X = NEt2, diethylamido)", "ωB97M-V": 1.25, "PBE0-D3(BJ)": 1.5, "r²SCAN-D4": 1.59, "B2GP-PLYP-D3(BJ)": 1.91}, {"member": "e⁻ + WCl5(NiPr2) → WCl5 + NiPr2⁻ (X = NiPr2, diisopropylamido)", "ωB97M-V": 0.95, "PBE0-D3(BJ)": 1.2, "r²SCAN-D4": 1.26, "B2GP-PLYP-D3(BJ)": 1.63}, {"member": "e⁻ + WCl5(OH) → WCl5 + OH⁻ (X = OH, hydroxo)", "ωB97M-V": 0.99, "PBE0-D3(BJ)": 1.25, "r²SCAN-D4": 1.5, "B2GP-PLYP-D3(BJ)": 1.28, "CCSD(T)": 1.1}, {"member": "e⁻ + WCl5(OEt) → WCl5 + OEt⁻ (X = OEt, ethoxo)", "ωB97M-V": 1.04, "PBE0-D3(BJ)": 1.26, "r²SCAN-D4": 1.46, "B2GP-PLYP-D3(BJ)": 1.52}, {"member": "e⁻ + WCl5(OiPr) → WCl5 + OiPr⁻ (X = OiPr, isopropoxo)", "ωB97M-V": 1.01, "PBE0-D3(BJ)": 1.24, "r²SCAN-D4": 1.41, "B2GP-PLYP-D3(BJ)": 1.51}, {"member": "e⁻ + WCl5(OtBu) → WCl5 + OtBu⁻ (X = OtBu, tert-butoxo)", "ωB97M-V": 1.03, "PBE0-D3(BJ)": 1.27, "r²SCAN-D4": 1.43, "B2GP-PLYP-D3(BJ)": 1.56}, {"member": "e⁻ + WCl5(OSiMe3) → WCl5 + OSiMe3⁻ (X = OSiMe3, trimethylsiloxo)", "note": "ωB97M-V lies 0.30 eV outside the other functionals' range for this value, so the main value is unsure. In smaller compounds of transition metals where it did so, CCSD(T) usually lay towards the others.", "ωB97M-V": 0.47, "PBE0-D3(BJ)": 0.77, "r²SCAN-D4": 0.91, "B2GP-PLYP-D3(BJ)": 0.95}, {"member": "e⁻ + WCl5(SH) → WCl5 + SH⁻ (X = SH, sulfanyl)", "ωB97M-V": -1.14, "PBE0-D3(BJ)": -0.75, "r²SCAN-D4": -0.6, "B2GP-PLYP-D3(BJ)": -0.51, "CCSD(T)": -0.83}, {"member": "e⁻ + WCl5(SMe) → WCl5 + SMe⁻ (X = SMe, methanethiolato)", "note": "ωB97M-V lies 0.42 eV outside the other functionals' range for this value, so the main value is unsure. In smaller compounds of transition metals where it did so, CCSD(T) usually lay towards the others.", "ωB97M-V": -0.66, "PBE0-D3(BJ)": -0.24, "r²SCAN-D4": -0.08, "B2GP-PLYP-D3(BJ)": 0.04}], "agreement": {"margin": 0.05, "all methods": {"on_each_member's_sign": {"agree": 22, "disagree": 0, "too_close_to_tell": 1}, "on_each_pair's_order": {"agree": 217, "disagree": 19, "too_close_to_tell": 17}}, "PBE0-D3(BJ) against ωB97M-V": {"on_each_member's_sign": {"agree": 23, "disagree": 0}, "on_each_pair's_order": {"agree": 226, "disagree": 1, "too_close_to_tell": 26}, "mean_difference": 0.29, "mean_absolute_difference_as_percent_of_the_mean_size": 30.2, "mean_absolute_difference_in_changes_between_members_as_percent_of_their_mean_size": 8.3}, "r²SCAN-D4 against ωB97M-V": {"on_each_member's_sign": {"agree": 23, "disagree": 0}, "on_each_pair's_order": {"agree": 227, "disagree": 4, "too_close_to_tell": 22}, "mean_difference": 0.432, "mean_absolute_difference_as_percent_of_the_mean_size": 44.9, "mean_absolute_difference_in_changes_between_members_as_percent_of_their_mean_size": 15.1}, "B2GP-PLYP-D3(BJ) against ωB97M-V": {"on_each_member's_sign": {"agree": 22, "disagree": 0, "too_close_to_tell": 1}, "on_each_pair's_order": {"agree": 223, "disagree": 8, "too_close_to_tell": 22}, "mean_difference": 0.499, "mean_absolute_difference_as_percent_of_the_mean_size": 51.9, "mean_absolute_difference_in_changes_between_members_as_percent_of_their_mean_size": 13.5}, "CCSD(T) against ωB97M-V": {"on_each_member's_sign": {"agree": 6, "disagree": 0}, "on_each_pair's_order": {"agree": 15, "disagree": 0}, "mean_difference": 0.202, "mean_absolute_difference_as_percent_of_the_mean_size": 20.2, "mean_absolute_difference_in_changes_between_members_as_percent_of_their_mean_size": 6.3}}}, {"quantity": "the threshold at 0 K of dissociative ionisation, in eV", "methods_and_checks": ["A threshold is the least energy that an electron has to bring for the parts at rest, with no barrier or resonance calculated, and a negative one means that the step gives out energy. Single points in PySCF, in a triple-zeta basis with diffuse functions (quadruple zeta for CCSD(T)), on ωB97X-D3(BJ) structures, with a shared spin–orbit shift and, unless the value is vertical, zero-point energy. A member may never have been made. Each ion has the lowest form that any start reached. Other isomers weren't searched for, and may lie lower. The check that follows covers only the members that are marked as within it. On 16 measured thresholds of dissociative ionisation (of halomethanes, three hydrides and three carbonyls), ωB97M-V is off by a mean of 0.25 eV (2.1%), which passes the limit of 3% that was set beforehand, as do its trends."], "members": [{"member": "e⁻ + WHCl5 → WCl5⁺ + H + 2 e⁻ (X = H)", "ωB97M-V": 10.06, "PBE0-D3(BJ)": 9.85, "r²SCAN-D4": 9.77, "B2GP-PLYP-D3(BJ)": 9.73, "CCSD(T)": 9.97}, {"member": "e⁻ + WEtCl5 → WCl5⁺ + C2H5 + 2 e⁻ (X = Et)", "ωB97M-V": 9.61, "PBE0-D3(BJ)": 9.45, "r²SCAN-D4": 9.26, "B2GP-PLYP-D3(BJ)": 9.49}, {"member": "e⁻ + W(iPr)Cl5 → WCl5⁺ + iPr + 2 e⁻ (X = iPr, isopropyl)", "ωB97M-V": 9.51, "PBE0-D3(BJ)": 9.3, "r²SCAN-D4": 9.1, "B2GP-PLYP-D3(BJ)": 9.43}, {"member": "e⁻ + W(tBu)Cl5 → WCl5⁺ + tBu + 2 e⁻ (X = tBu, tert-butyl)", "ωB97M-V": 9.28, "PBE0-D3(BJ)": 9.05, "r²SCAN-D4": 8.85, "B2GP-PLYP-D3(BJ)": 9.28}, {"member": "e⁻ + W(CF3)Cl5 → WCl5⁺ + CF3 + 2 e⁻ (X = CF3, trifluoromethyl)", "ωB97M-V": 9.63, "PBE0-D3(BJ)": 9.34, "r²SCAN-D4": 9.33, "B2GP-PLYP-D3(BJ)": 9.44}, {"member": "e⁻ + W(vinyl)Cl5 → WCl5⁺ + C2H3 + 2 e⁻ (X = vinyl, vinyl)", "ωB97M-V": 10.05, "PBE0-D3(BJ)": 9.96, "r²SCAN-D4": 9.8, "B2GP-PLYP-D3(BJ)": 10.02}, {"member": "e⁻ + WPhCl5 → WCl5⁺ + Ph + 2 e⁻ (X = Ph)", "ωB97M-V": 10.08, "PBE0-D3(BJ)": 10.0, "r²SCAN-D4": 9.85, "B2GP-PLYP-D3(BJ)": 10.23}, {"member": "e⁻ + WFCl5 → WCl5⁺ + F + 2 e⁻ (X = F)", "ωB97M-V": 12.4, "PBE0-D3(BJ)": 12.26, "r²SCAN-D4": 12.48, "B2GP-PLYP-D3(BJ)": 12.27, "CCSD(T)": 12.35}, {"member": "e⁻ + WCl6 → WCl5⁺ + Cl + 2 e⁻ (X = Cl)", "ωB97M-V": 10.68, "PBE0-D3(BJ)": 10.72, "r²SCAN-D4": 10.79, "B2GP-PLYP-D3(BJ)": 10.71, "CCSD(T)": 10.68}, {"member": "e⁻ + WCl5(NCO) → WCl5⁺ + NCO + 2 e⁻ (X = NCO, isocyanato)", "ωB97M-V": 11.15, "PBE0-D3(BJ)": 11.25, "r²SCAN-D4": 11.23, "B2GP-PLYP-D3(BJ)": 11.39}, {"member": "e⁻ + WCl5(NH2) → WCl5⁺ + NH2 + 2 e⁻ (X = NH2, amido)", "ωB97M-V": 10.92, "PBE0-D3(BJ)": 10.8, "r²SCAN-D4": 10.72, "B2GP-PLYP-D3(BJ)": 10.87, "CCSD(T)": 10.97}, {"member": "e⁻ + WCl5(NHMe) → WCl5⁺ + NHMe + 2 e⁻ (X = NHMe, methylamido)", "ωB97M-V": 10.85, "PBE0-D3(BJ)": 10.74, "r²SCAN-D4": 10.65, "B2GP-PLYP-D3(BJ)": 10.93}, {"member": "e⁻ + WCl5(NHtBu) → WCl5⁺ + NHtBu + 2 e⁻ (X = NHtBu, tert-butylamido)", "ωB97M-V": 10.82, "PBE0-D3(BJ)": 10.71, "r²SCAN-D4": 10.58, "B2GP-PLYP-D3(BJ)": 10.95}, {"member": "e⁻ + WCl5(NEtMe) → WCl5⁺ + NEtMe + 2 e⁻ (X = NEtMe, ethylmethylamido)", "ωB97M-V": 10.75, "PBE0-D3(BJ)": 10.64, "r²SCAN-D4": 10.55, "B2GP-PLYP-D3(BJ)": 10.97}, {"member": "e⁻ + WCl5(NEt2) → WCl5⁺ + NEt2 + 2 e⁻ (X = NEt2, diethylamido)", "ωB97M-V": 10.74, "PBE0-D3(BJ)": 10.63, "r²SCAN-D4": 10.52, "B2GP-PLYP-D3(BJ)": 10.99}, {"member": "e⁻ + WCl5(NiPr2) → WCl5⁺ + NiPr2 + 2 e⁻ (X = NiPr2, diisopropylamido)", "ωB97M-V": 10.51, "PBE0-D3(BJ)": 10.38, "r²SCAN-D4": 10.25, "B2GP-PLYP-D3(BJ)": 10.77}, {"member": "e⁻ + WCl5(OH) → WCl5⁺ + OH + 2 e⁻ (X = OH, hydroxo)", "ωB97M-V": 11.51, "PBE0-D3(BJ)": 11.38, "r²SCAN-D4": 11.45, "B2GP-PLYP-D3(BJ)": 11.43, "CCSD(T)": 11.5}, {"member": "e⁻ + WCl5(OEt) → WCl5⁺ + OEt + 2 e⁻ (X = OEt, ethoxo)", "note": "OEt keeps 1 imaginary mode, of up to 64i cm⁻¹, which pushing the atoms that way didn't remove.", "ωB97M-V": 11.41, "PBE0-D3(BJ)": 11.26, "r²SCAN-D4": 11.28, "B2GP-PLYP-D3(BJ)": 11.53}, {"member": "e⁻ + WCl5(OiPr) → WCl5⁺ + OiPr + 2 e⁻ (X = OiPr, isopropoxo)", "ωB97M-V": 11.56, "PBE0-D3(BJ)": 11.42, "r²SCAN-D4": 11.42, "B2GP-PLYP-D3(BJ)": 11.7}, {"member": "e⁻ + WCl5(OtBu) → WCl5⁺ + OtBu + 2 e⁻ (X = OtBu, tert-butoxo)", "ωB97M-V": 11.63, "PBE0-D3(BJ)": 11.48, "r²SCAN-D4": 11.47, "B2GP-PLYP-D3(BJ)": 11.79}, {"member": "e⁻ + WCl5(OSiMe3) → WCl5⁺ + OSiMe3 + 2 e⁻ (X = OSiMe3, trimethylsiloxo)", "ωB97M-V": 12.18, "PBE0-D3(BJ)": 12.05, "r²SCAN-D4": 12.01, "B2GP-PLYP-D3(BJ)": 12.32}, {"member": "e⁻ + WCl5(SH) → WCl5⁺ + SH + 2 e⁻ (X = SH, sulfanyl)", "ωB97M-V": 9.94, "PBE0-D3(BJ)": 9.99, "r²SCAN-D4": 9.94, "B2GP-PLYP-D3(BJ)": 10.07, "CCSD(T)": 10.04}, {"member": "e⁻ + WCl5(SMe) → WCl5⁺ + SMe + 2 e⁻ (X = SMe, methanethiolato)", "ωB97M-V": 9.96, "PBE0-D3(BJ)": 10.0, "r²SCAN-D4": 9.95, "B2GP-PLYP-D3(BJ)": 10.17}], "agreement": {"margin": 0.05, "all methods": {"on_each_member's_sign": {"agree": 23, "disagree": 0}, "on_each_pair's_order": {"agree": 218, "disagree": 19, "too_close_to_tell": 16}}, "PBE0-D3(BJ) against ωB97M-V": {"on_each_member's_sign": {"agree": 23, "disagree": 0}, "on_each_pair's_order": {"agree": 233, "disagree": 4, "too_close_to_tell": 16}, "mean_difference": -0.112, "mean_absolute_difference_as_percent_of_the_mean_size": 1.2, "mean_absolute_difference_in_changes_between_members_as_percent_of_their_mean_size": 10.1}, "r²SCAN-D4 against ωB97M-V": {"on_each_member's_sign": {"agree": 23, "disagree": 0}, "on_each_pair's_order": {"agree": 230, "disagree": 11, "too_close_to_tell": 12}, "mean_difference": -0.173, "mean_absolute_difference_as_percent_of_the_mean_size": 1.8, "mean_absolute_difference_in_changes_between_members_as_percent_of_their_mean_size": 17.1}, "B2GP-PLYP-D3(BJ) against ωB97M-V": {"on_each_member's_sign": {"agree": 23, "disagree": 0}, "on_each_pair's_order": {"agree": 228, "disagree": 10, "too_close_to_tell": 15}, "mean_difference": 0.0543, "mean_absolute_difference_as_percent_of_the_mean_size": 1.3, "mean_absolute_difference_in_changes_between_members_as_percent_of_their_mean_size": 18.0}, "CCSD(T) against ωB97M-V": {"on_each_member's_sign": {"agree": 6, "disagree": 0}, "on_each_pair's_order": {"agree": 14, "disagree": 1}, "mean_difference": 0.0, "mean_absolute_difference_as_percent_of_the_mean_size": 0.5, "mean_absolute_difference_in_changes_between_members_as_percent_of_their_mean_size": 7.5}}}, {"quantity": "the threshold at 0 K of dissociative attachment, with the electron on what remains, in eV", "methods_and_checks": ["A threshold is the least energy that an electron has to bring for the parts at rest, with no barrier or resonance calculated, and a negative one means that the step gives out energy. Single points in PySCF, in a triple-zeta basis with diffuse functions (quadruple zeta for CCSD(T)), on ωB97X-D3(BJ) structures, with a shared spin–orbit shift and, unless the value is vertical, zero-point energy. A member may never have been made. Each ion has the lowest form that any start reached. Other isomers weren't searched for, and may lie lower. Thresholds of attachment aren't checked against measurements."], "members": [{"member": "e⁻ + WHCl5 → WCl5⁻ + H (X = H)", "ωB97M-V": -2.34, "PBE0-D3(BJ)": -1.99, "r²SCAN-D4": -1.68, "B2GP-PLYP-D3(BJ)": -1.94, "CCSD(T)": -2.1}, {"member": "e⁻ + WEtCl5 → WCl5⁻ + C2H5 (X = Et)", "note": "ωB97M-V lies 0.39 eV outside the other functionals' range for this value, so the main value is unsure. In smaller compounds of transition metals where it did so, CCSD(T) usually lay towards the others.", "ωB97M-V": -2.79, "PBE0-D3(BJ)": -2.39, "r²SCAN-D4": -2.2, "B2GP-PLYP-D3(BJ)": -2.18}, {"member": "e⁻ + W(iPr)Cl5 → WCl5⁻ + iPr (X = iPr, isopropyl)", "note": "ωB97M-V lies 0.35 eV outside the other functionals' range for this value, so the main value is unsure. In smaller compounds of transition metals where it did so, CCSD(T) usually lay towards the others.", "ωB97M-V": -2.89, "PBE0-D3(BJ)": -2.54, "r²SCAN-D4": -2.35, "B2GP-PLYP-D3(BJ)": -2.24}, {"member": "e⁻ + W(tBu)Cl5 → WCl5⁻ + tBu (X = tBu, tert-butyl)", "note": "ωB97M-V lies 0.32 eV outside the other functionals' range for this value, so the main value is unsure. In smaller compounds of transition metals where it did so, CCSD(T) usually lay towards the others. ", "ωB97M-V": -3.12, "PBE0-D3(BJ)": -2.8, "r²SCAN-D4": -2.6, "B2GP-PLYP-D3(BJ)": -2.39}, {"member": "e⁻ + W(CF3)Cl5 → WCl5⁻ + CF3 (X = CF3, trifluoromethyl)", "ωB97M-V": -2.76, "PBE0-D3(BJ)": -2.51, "r²SCAN-D4": -2.12, "B2GP-PLYP-D3(BJ)": -2.24}, {"member": "e⁻ + W(vinyl)Cl5 → WCl5⁻ + C2H3 (X = vinyl, vinyl)", "note": "ωB97M-V lies 0.46 eV outside the other functionals' range for this value, so the main value is unsure. In smaller compounds of transition metals where it did so, CCSD(T) usually lay towards the others.", "ωB97M-V": -2.35, "PBE0-D3(BJ)": -1.88, "r²SCAN-D4": -1.65, "B2GP-PLYP-D3(BJ)": -1.65}, {"member": "e⁻ + WPhCl5 → WCl5⁻ + Ph (X = Ph)", "note": "ωB97M-V lies 0.47 eV outside the other functionals' range for this value, so the main value is unsure. In smaller compounds of transition metals where it did so, CCSD(T) usually lay towards the others.", "ωB97M-V": -2.32, "PBE0-D3(BJ)": -1.84, "r²SCAN-D4": -1.6, "B2GP-PLYP-D3(BJ)": -1.45}, {"member": "e⁻ + WFCl5 → WCl5⁻ + F (X = F)", "note": "CCSD(T) is unsure, since its triples move it by 0.85 eV for this value.", "ωB97M-V": 0.0, "PBE0-D3(BJ)": 0.42, "r²SCAN-D4": 1.03, "B2GP-PLYP-D3(BJ)": 0.6, "CCSD(T)": 0.28}, {"member": "e⁻ + WCl6 → WCl5⁻ + Cl (X = Cl)", "note": "CCSD(T) is unsure, since its triples move it by 0.90 eV for this value.", "ωB97M-V": -1.72, "PBE0-D3(BJ)": -1.12, "r²SCAN-D4": -0.67, "B2GP-PLYP-D3(BJ)": -0.96, "CCSD(T)": -1.39}, {"member": "e⁻ + WCl5(NCO) → WCl5⁻ + NCO (X = NCO, isocyanato)", "note": "ωB97M-V lies 0.65 eV outside the other functionals' range for this value, so the main value is unsure. In smaller compounds of transition metals where it did so, CCSD(T) usually lay towards the others.", "ωB97M-V": -1.25, "PBE0-D3(BJ)": -0.6, "r²SCAN-D4": -0.22, "B2GP-PLYP-D3(BJ)": -0.29}, {"member": "e⁻ + WCl5(NH2) → WCl5⁻ + NH2 (X = NH2, amido)", "note": "ωB97M-V is 0.37 eV from CCSD(T) for this value, so the main value is unsure. CCSD(T) is unsure, since its triples move it by 0.79 eV for this value.", "ωB97M-V": -1.48, "PBE0-D3(BJ)": -1.04, "r²SCAN-D4": -0.74, "B2GP-PLYP-D3(BJ)": -0.8, "CCSD(T)": -1.11}, {"member": "e⁻ + WCl5(NHMe) → WCl5⁻ + NHMe (X = NHMe, methylamido)", "note": "ωB97M-V lies 0.44 eV outside the other functionals' range for this value, so the main value is unsure. In smaller compounds of transition metals where it did so, CCSD(T) usually lay towards the others.", "ωB97M-V": -1.54, "PBE0-D3(BJ)": -1.1, "r²SCAN-D4": -0.81, "B2GP-PLYP-D3(BJ)": -0.74}, {"member": "e⁻ + WCl5(NHtBu) → WCl5⁻ + NHtBu (X = NHtBu, tert-butylamido)", "note": "ωB97M-V lies 0.44 eV outside the other functionals' range for this value, so the main value is unsure. In smaller compounds of transition metals where it did so, CCSD(T) usually lay towards the others.", "ωB97M-V": -1.58, "PBE0-D3(BJ)": -1.14, "r²SCAN-D4": -0.88, "B2GP-PLYP-D3(BJ)": -0.72}, {"member": "e⁻ + WCl5(NEtMe) → WCl5⁻ + NEtMe (X = NEtMe, ethylmethylamido)", "note": "ωB97M-V lies 0.45 eV outside the other functionals' range for this value, so the main value is unsure. In smaller compounds of transition metals where it did so, CCSD(T) usually lay towards the others.", "ωB97M-V": -1.65, "PBE0-D3(BJ)": -1.2, "r²SCAN-D4": -0.91, "B2GP-PLYP-D3(BJ)": -0.71}, {"member": "e⁻ + WCl5(NEt2) → WCl5⁻ + NEt2 (X = NEt2, diethylamido)", "note": "ωB97M-V lies 0.45 eV outside the other functionals' range for this value, so the main value is unsure. In smaller compounds of transition metals where it did so, CCSD(T) usually lay towards the others.", "ωB97M-V": -1.66, "PBE0-D3(BJ)": -1.22, "r²SCAN-D4": -0.93, "B2GP-PLYP-D3(BJ)": -0.69}, {"member": "e⁻ + WCl5(NiPr2) → WCl5⁻ + NiPr2 (X = NiPr2, diisopropylamido)", "note": "ωB97M-V lies 0.42 eV outside the other functionals' range for this value, so the main value is unsure. In smaller compounds of transition metals where it did so, CCSD(T) usually lay towards the others.", "ωB97M-V": -1.89, "PBE0-D3(BJ)": -1.47, "r²SCAN-D4": -1.21, "B2GP-PLYP-D3(BJ)": -0.9}, {"member": "e⁻ + WCl5(OH) → WCl5⁻ + OH (X = OH, hydroxo)", "note": "CCSD(T) is unsure, since its triples move it by 0.82 eV for this value.", "ωB97M-V": -0.88, "PBE0-D3(BJ)": -0.47, "r²SCAN-D4": -0.01, "B2GP-PLYP-D3(BJ)": -0.25, "CCSD(T)": -0.57}, {"member": "e⁻ + WCl5(OEt) → WCl5⁻ + OEt (X = OEt, ethoxo)", "note": "ωB97M-V lies 0.41 eV outside the other functionals' range for this value, so the main value is unsure. In smaller compounds of transition metals where it did so, CCSD(T) usually lay towards the others. OEt keeps 1 imaginary mode, of up to 64i cm⁻¹, which pushing the atoms that way didn't remove.", "ωB97M-V": -0.99, "PBE0-D3(BJ)": -0.58, "r²SCAN-D4": -0.17, "B2GP-PLYP-D3(BJ)": -0.14}, {"member": "e⁻ + WCl5(OiPr) → WCl5⁻ + OiPr (X = OiPr, isopropoxo)", "note": "ωB97M-V lies 0.41 eV outside the other functionals' range for this value, so the main value is unsure. In smaller compounds of transition metals where it did so, CCSD(T) usually lay towards the others.", "ωB97M-V": -0.84, "PBE0-D3(BJ)": -0.43, "r²SCAN-D4": -0.04, "B2GP-PLYP-D3(BJ)": 0.02}, {"member": "e⁻ + WCl5(OtBu) → WCl5⁻ + OtBu (X = OtBu, tert-butoxo)", "note": "ωB97M-V lies 0.40 eV outside the other functionals' range for this value, so the main value is unsure. In smaller compounds of transition metals where it did so, CCSD(T) usually lay towards the others.", "ωB97M-V": -0.77, "PBE0-D3(BJ)": -0.36, "r²SCAN-D4": 0.01, "B2GP-PLYP-D3(BJ)": 0.12}, {"member": "e⁻ + WCl5(OSiMe3) → WCl5⁻ + OSiMe3 (X = OSiMe3, trimethylsiloxo)", "note": "ωB97M-V lies 0.42 eV outside the other functionals' range for this value, so the main value is unsure. In smaller compounds of transition metals where it did so, CCSD(T) usually lay towards the others.", "ωB97M-V": -0.22, "PBE0-D3(BJ)": 0.21, "r²SCAN-D4": 0.56, "B2GP-PLYP-D3(BJ)": 0.65}, {"member": "e⁻ + WCl5(SH) → WCl5⁻ + SH (X = SH, sulfanyl)", "note": "ωB97M-V is 0.42 eV from CCSD(T) for this value, so the main value is unsure. CCSD(T) is unsure, since its triples move it by 0.90 eV for this value.", "ωB97M-V": -2.46, "PBE0-D3(BJ)": -1.86, "r²SCAN-D4": -1.52, "B2GP-PLYP-D3(BJ)": -1.6, "CCSD(T)": -2.04}, {"member": "e⁻ + WCl5(SMe) → WCl5⁻ + SMe (X = SMe, methanethiolato)", "note": "ωB97M-V lies 0.60 eV outside the other functionals' range for this value, so the main value is unsure. In smaller compounds of transition metals where it did so, CCSD(T) usually lay towards the others.", "ωB97M-V": -2.44, "PBE0-D3(BJ)": -1.84, "r²SCAN-D4": -1.5, "B2GP-PLYP-D3(BJ)": -1.5}], "agreement": {"margin": 0.05, "all methods": {"on_each_member's_sign": {"agree": 18, "disagree": 2, "too_close_to_tell": 3}, "on_each_pair's_order": {"agree": 218, "disagree": 18, "too_close_to_tell": 17}}, "PBE0-D3(BJ) against ωB97M-V": {"on_each_member's_sign": {"agree": 21, "disagree": 1, "too_close_to_tell": 1}, "on_each_pair's_order": {"agree": 233, "disagree": 4, "too_close_to_tell": 16}, "mean_difference": 0.443, "mean_absolute_difference_as_percent_of_the_mean_size": 25.5, "mean_absolute_difference_in_changes_between_members_as_percent_of_their_mean_size": 10.2}, "r²SCAN-D4 against ωB97M-V": {"on_each_member's_sign": {"agree": 18, "disagree": 1, "too_close_to_tell": 4}, "on_each_pair's_order": {"agree": 229, "disagree": 11, "too_close_to_tell": 13}, "mean_difference": 0.771, "mean_absolute_difference_as_percent_of_the_mean_size": 44.4, "mean_absolute_difference_in_changes_between_members_as_percent_of_their_mean_size": 17.0}, "B2GP-PLYP-D3(BJ) against ωB97M-V": {"on_each_member's_sign": {"agree": 19, "disagree": 2, "too_close_to_tell": 2}, "on_each_pair's_order": {"agree": 227, "disagree": 9, "too_close_to_tell": 17}, "mean_difference": 0.78, "mean_absolute_difference_as_percent_of_the_mean_size": 44.9, "mean_absolute_difference_in_changes_between_members_as_percent_of_their_mean_size": 18.0}, "CCSD(T) against ωB97M-V": {"on_each_member's_sign": {"agree": 5, "disagree": 0, "too_close_to_tell": 1}, "on_each_pair's_order": {"agree": 14, "disagree": 1}, "mean_difference": 0.325, "mean_absolute_difference_as_percent_of_the_mean_size": 22.0, "mean_absolute_difference_in_changes_between_members_as_percent_of_their_mean_size": 7.0}}}]}